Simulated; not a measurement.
{"formula": "C16H14N2O3S", "space_group": "P-1", "property": "spin–orbit splittings at the band edges", "method": {"name": "r²SCAN with spin–orbit coupling", "program": "dft", "known_error": "In our tests on 11 semiconductors with no atom heavier than tellurium, r²SCAN's split-off energies were typically 5% under the measured ones (in Carrier and Wei, arXiv:cond-mat/0403409), while its gaps are usually too narrow, and its spin splittings have had only one test against measurement (Sakano et al., arXiv:1205.3005)."}, "notes": ["The bands, and so the gap, were made self-consistent with spin–orbit coupling, with no atom moved.", "The crystal has an inversion, which with time reversal keeps every level twofold, so no band's spins are split.", "Coordinates of k are in the reciprocal axes of the conventional cell.", "The remaining notes are on the crystal's structure and ground state.", "In a crystal of molecules, the gap in r²SCAN+rVV10 was typically 35 to 45% narrower than by G₀W₀ in our tests."], "values": {"r²SCAN_gap_without_the_coupling_eV": 2.8, "r²SCAN_gap_with_the_coupling_eV": 2.8, "valence_top_at": "near k = (0.17, 0.5, −0.42)", "conduction_bottom_at": "zone-boundary point k = (0, 0.5, −0.5)", "valence_spin_splitting_meV": 0, "valence_spin_splitting_coefficient_α_eV_Å": 0, "conduction_spin_splitting_meV": 0, "conduction_spin_splitting_coefficient_α_eV_Å": 0}, "structure": {"cell": {"a": 8.141, "b": 8.422, "c": 11.519, "alpha": 94.23, "beta": 113.63, "gamma": 105.11}, "sites": [["C", "2i", 0.0264, 0.3943, 0.2669], ["C", "2i", 0.04, 0.4955, 0.6798], ["C", "2i", 0.0602, 0.6801, 0.3609], ["C", "2i", 0.1424, 0.2702, 0.5573], ["C", "2i", 0.1911, 0.4535, 0.2539], ["C", "2i", 0.2037, 0.5526, 0.6585], ["C", "2i", 0.2238, 0.7355, 0.34], ["C", "2i", 0.2549, 0.4435, 0.5982], ["C", "2i", 0.2907, 0.6258, 0.2913], ["C", "2i", 0.2893, 0.0885, 0.8123], ["C", "2i", 0.3188, 0.8396, 0.0684], ["C", "2i", 0.3022, 0.2801, -0.0041], ["C", "2i", 0.3753, 0.0171, 0.7505], ["C", "2i", 0.4077, 0.7668, 0.0094], ["C", "2i", 0.3966, 0.1996, 0.9321], ["C", "2i", 0.4287, 0.9463, 0.1889], ["H", "2i", 0.0508, 0.7392, 0.7601], ["H", "2i", 0.1235, 0.0369, 0.4689], ["H", "2i", 0.1667, 0.8123, 0.0232], ["H", "2i", 0.1372, 0.0605, 0.7668], ["H", "2i", 0.2461, 0.3679, 0.2175], ["H", "2i", 0.2076, 0.3376, 0.9288], ["H", "2i", 0.214, 0.186, 0.0253], ["H", "2i", 0.2859, 0.6846, 0.6885], ["H", "2i", 0.3033, 0.2081, 0.4754], ["H", "2i", 0.2924, 0.9365, 0.6553], ["H", "2i", 0.3234, 0.6808, 0.9169], ["H", "2i", 0.3765, 0.4863, 0.5779], ["H", "2i", 0.4214, 0.6741, 0.2826], ["H", "2i", 0.406, 0.3762, 0.0809], ["O", "2i", 0.1256, 0.9958, 0.1873], ["O", "2i", 0.3287, 0.9066, 0.3805], ["O", "2i", 0.4384, 0.1846, 0.3522], ["N", "2i", 0.0089, 0.7898, 0.4209], ["N", "2i", 0.1913, 0.1638, 0.4945], ["S", "2i", 0.3196, 1.0217, 0.2734]], "relaxed_in": "r²SCAN+rVV10", "starting_structure": "a measured one from the Crystallography Open Database"}, "ground_state": {"method": "r²SCAN+rVV10", "program": "dft", "energy_above_hull_meV_per_atom": 215, "magnetic_order": "none"}, "notes_on_the_results": {"notes": ["Without the coupling, neither edge is a threefold level that lies clear of the other bands, so no split-off energy is given.", "The remaining notes are on the crystal's structure and ground state.", "Its volume ends 8% smaller than in the measured structure from which it began. The calculation leaves out thermal and zero-point expansion."]}, "run_times": {"this_property": ["r²SCAN single point, 2 runs (72 atoms): 14 s (18 k-points) and 40 s (60 k-points) on 16 vCPUs (Intel Xeon).", "r²SCAN single point with band energies, 2 runs (72 atoms, 18 k-points): 16 s (bands at 22 k-points) and 80 s (bands at 95 k-points) on 16 vCPUs (Intel Xeon).", "r²SCAN+SOC single point with band energies (72 atoms, 18 k-points, with a search for the band edges over many further k-points): 58 s on 16 vCPUs (Intel Xeon).", "Together these used 55 vCPU-minutes."]}}